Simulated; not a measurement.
{"title": "A matched pair for the selective deposition of Cu: Cu(dmap)₂, with BuSH as the inhibitor, on TiN(100) and on Si₃N₄", "precursor": "Cu(dmap)₂ [bis(1-dimethylamino-2-propoxo)copper]", "inhibitor": "BuSH [butanethiol]", "co-reactant": "H₂ [hydrogen]", "series": ["Selective deposition: each precursor, after BuSH [butanethiol], on two surfaces. The first is bare TiN(100), and the second is amorphous Si₃N₄ with 4.3 NH₂ and 4.3 NH per nm²"], "method": "Plane-wave PAW DFT, on periodic slabs. Learned potentials quenched any glass and proposed the poses and paths, and r²SCAN+rVV10 refined the lowest, so it gives the structures, bond lengths and charges. The other functionals' energies are single points on those structures, with hybrids only where the slab has a gap. A lower pose or path may exist, and only a few sorts of first reaction were searched. On a layer those were up to three sorts at what is left of the surface, and one attack on the inhibitor.", "known_errors": "Such calculations failed our test of whether they predict a measured selectivity. A kinetic rule, which we fixed beforehand, turned their energies into a call of growth on one surface, on the other, or with no selectivity. It was right for 22 of 50 published cases (44%), where always saying “no selectivity” is right for 25. Of the 25 selective cases it got 6 and had 3 backwards, and it called 9 of the other 25 selective. Where all the functionals agreed it was right for 19 of 38. On 24 further cases it got 11, as does that same guess. This tests the slabs, the energies and that rule together, and says nothing of any one energy's accuracy. The simpler comparisons of rates that are given here weren't tested themselves, and neither they nor the methods' agreement should be read as a forecast of whether or where a film grows. Each surface is one small, ideal patch, which is taken to stay as it is. A rate is that of the most reactive site that was found, however scarce, so a face with few such sites can seem as reactive as one with many. Steps, grain boundaries, dirt, later reactions, the precursor's decomposition in the gas and the growth of nuclei are left out, so a ratio of first steps' rates isn't a film's selectivity. This method's transition states missed our check against measurements: r²SCAN+rVV10 put 18 of 19, mostly of small molecules on silicon and metals, lower against the gas than experiments do, and was off by 0.38 eV on average (76% of their mean size, or 3.7 decades in a rate at 250 °C), and rev-vdW-DF2 by 0.30 eV (59%). A second check judged r²SCAN+rVV10's mean errors by pass marks that we fixed beforehand. Its measurements are mostly of small molecules, and its desorptions mostly of weakly bound ones, near 200 K. The 55 free-energy barriers to desorption from metals were 22% off, mostly too high, which passes, but is no better than guessing one value for all (rev-vdW-DF2 was 30% off, mostly too low, and misses). Without Au and Ag r²SCAN+rVV10's error is 32%, which would miss. The 31 on bare oxides and graphite were 18% off, which passes (rev-vdW-DF2 was 29% off, and misses). The 20 prefactors of desorption were 1.5 decades off, mostly too high, which only just passes, but is no better than guessing one value for all. The 16 free-energy barriers to a first reaction on metals were 26% off, mostly too low, which misses (rev-vdW-DF2 was 26% off, mostly too low, and misses). The 14 free-energy barriers to a layer's decomposition on metals were 51% off, mostly too high, which misses, and is no better than guessing one value for all (rev-vdW-DF2 was 50% off, and misses). The worst was four times too high, in a perfect layer that left its fragments no free site, and 3 more layers gave no value. The 10 chances that a precursor reacts at a collision were 4.2 decades off, too high in 8, which misses, and is no better than guessing one value for all (rev-vdW-DF2 was 4.0 decades off, too high in 8, and misses). About half of those references are our estimates from the dose that saturates a face, whereas the calculation is for its best site. The 12 chances that H₂ or CH₄ reacts at a collision with a metal were 1.6 decades off, too high in 12, which passes (rev-vdW-DF2 was 1.0 decades off, too high in 10, and passes). The 43 full layers' densities were 27% off, which misses. On metals the outcome was right for 42 of 43 molecules that react on heating, and 18 of 27 that leave whole, which misses. Another 5 of its slowest cases hadn't ended. No rate was checked for a precursor of Mo, Ru or Hf, on a native oxide, or for any precursor on a layer. The Si₃N₄ slab isn't in its lowest form. The values here count from the slab as it was prepared, unless they say otherwise.", "definitions": "Energies are electronic ones, in eV, with no zero-point term. A binding energy, a top and a reaction energy count from the surface and the molecule apart, and are negative where they lie lower. A reaction's top is its highest saddle, or what stands in for one, and its products may lie higher still. Its barrier is that top above the whole molecule's bound state, as it's given. No barrier was searched between that state and the gas or a path's start, so the desorption barrier is taken as the binding's size. A reaction's values are those of the site where its path was followed, and its product may lie lower at another. A table of the fastest reaction's rates takes each method's own fastest at each temperature. But on a layer each reaction's way in from the gas was followed too, and gives the top where it's the harder step. A layer's loss counts from the intact layer, with any co-reactant apart. It's that of one of the better-held molecules, so a weaker one may go sooner, and the last ones later. A method that has no value for it is given r²SCAN+rVV10's in the fates. Those and the uptakes are a freshly dosed layer's, before any co-reactant. A star marks what is bound to the surface, and ·H a molecule or ligand that has taken up a hydrogen.", "rates": {"about": "Rates are by transition-state theory, from each named method's energies on r²SCAN+rVV10's structures, with a value for each temperature. The spread is the range of the methods' logarithms. rev-vdW-DF2 and optB88-vdW are close kin, so their agreement shows little. Gases are ideal, with their translation, rigid rotation, symmetry number and spin. Calculated vibrations are r²SCAN+rVV10's harmonic ones, of the whole molecule and of the surface's light atoms that it engages. A small imaginary one counts as real, and any under 50 cm⁻¹ is raised to that. Estimated vibrations come from a rule of ours, which turns a gas's rigid motions into soft vibrations and is fitted to calculated ones, so their prefactors are only typical ones. On 919 calculated states, most of them outside that fit, it misses the free energy's thermal part by 12% on average (about 13-fold in a rate at 280 °C), and by far more with bulky ligands, so it's shifted to match a like calculated state where there is one. For a bulky precursor that is bonded or reacting on an insulator's layer, that shift instead comes from fits of ours to how tightly its structure is held, made on about 4,000 calculated states. With each face left out in turn, they miss those states' thermal part by 5% on average (about threefold in a rate at 250 °C). They're less sure in the most crowded states, and at a top that is no saddle. On a conductor's layer the same fits are used, and are less sure, since they were made on insulators. They're corrected there by half of their mean miss on the clean face, for that precursor or else for others. Every site is taken to cover 0.2 nm², to match the calculated one, to ignore its neighbours and to trap each molecule that strikes it while it's empty. Desorption follows from that by detailed balance. “At once” marks a constant over kT/h, about 10¹³ s⁻¹, where this theory fails and no spread is given. A reaction's rate is how fast an unreacted site is converted for good, if that were its only reaction. A product can fall back until its by-product leaves, or until a further step uses it up, which is assumed to take a second. Only the time that a site spends unreacted is counted, so a rate can exceed that step's. A layer's group that leaves as a molecule counts as lost only once it's in the gas. An H atom that splits off an arriving molecule on a metal is assumed not to return. The rate includes the wait for a molecule, so it can't exceed the collisions, and methods that all reach that limit may still differ on the barrier. Tunnelling, other conformers and a weakly bound molecule's free gliding are left out, so the spread isn't the whole error. These are single steps on an ideal face, and not rates of growth.", "celsius": [150, 250, 350], "pressures_Pa": {"precursor": 10, "inhibitor": 100, "co-reactant": 100}}, "surfaces": {"TiN(100)": {"is": "bare TiN(100)", "work_function_eV": {"r²SCAN+rVV10": 2.78}}, "Si₃N₄": {"is": "amorphous Si₃N₄ with 4.3 NH₂ and 4.3 NH per nm²", "note": "This is one patch of 1.2 nm² of one glass, whose sites differ from each other and from other patches'. Its top has tetrahedra that share an edge, which may be unusually reactive.", "slab's_band_edges_from_the_vacuum_eV": {"r²SCAN+rVV10": {"highest_filled": -4.53, "lowest_empty": -0.76}, "HSE06-D3(BJ)": {"highest_filled": -5.15, "lowest_empty": -0.75}}}}, "precursor_on_the_clean_surfaces": {"TiN(100)": {"cell": "1.78 nm², 160 atoms before the gas, 3×3 k-points and 540 eV", "doubts": ["Some of these results are doubtful; see the notes after them."], "whole_molecule": {"held_by": "2 bonds between its O and the face's Ti, 1 bond between its Cu and the face's N and 1 bond between its N and the face's Ti", "shortest_distances_Å": {"its O to the face's Ti": 1.96, "its Cu to the face's N": 1.9, "its N to the face's Ti": 2.45}, "its_most_stretched_bond": "Cu–N, by 134%", "bader_charge_of_the_bound_molecule_e": -0.7, "binding_energy_eV": {"r²SCAN+rVV10": -4.4, "rev-vdW-DF2": -4.01, "optB88-vdW": -4.36, "spread": "0.39 eV (9%)"}, "vibrations": "calculated", "desorption": {"log10_prefactor_per_second_at_250_C": 20.0, "log10_rate_constant_per_second": {"r²SCAN+rVV10": [-31.4, -21.5, -14.9], "rev-vdW-DF2": [-26.8, -17.8, -11.7], "optB88-vdW": [-31.0, -21.2, -14.6], "spread": [4.6, 3.7, 3.2]}}}, "fastest_reaction_by_r²SCAN+rVV10_at_250_C": {"equation": "Cu(dmap)₂ → Cu(dmap)* + dmap*", "doubts": ["Some of these results are doubtful; see the notes after them."], "sort": "scission of its Cu–dmap bond", "lengths_at_its_top_Å": {"Cu–O, parting": 3.34, "Cu–N, parting": 4.81}, "bader_charge_of_the_gas's_atoms_at_its_end_e": -0.81, "reaction_energy_eV": {"r²SCAN+rVV10": -4.11, "rev-vdW-DF2": -3.8, "optB88-vdW": -4.14, "spread": "0.34 eV (8%)"}, "vibrations": "calculated", "log10_prefactor_per_second_at_250_C": 13.0, "notes_on_the_results": {"doubts": ["By r²SCAN+rVV10 at 250 °C its product mostly falls back, so its rate rests on the assumed further step, and would be higher if that is quicker.", "One of its bonds parts where no saddle was located, so its saddle is that of another stage."]}}, "other_reactions": [{"equation": "Cu(dmap)₂ → C₁₀H₂₃CuN₂O₂* + H*, by C–H scission, with the H going to the face's N", "r²SCAN+rVV10": {"reaction_energy_eV": -3.1}, "notes_on_the_results": {"doubts": ["At 250 °C its product mostly falls back."]}}], "notes_on_the_results": {"doubts": ["The bound molecule has a bond far longer than in the gas (Cu–N, by 134%), so it's only loosely called whole. Its binding, and the barriers that count from it, are those of a molecule that has already opened or partly come apart."]}}, "Si₃N₄": {"cell": "2.33 nm², 210 atoms before the gas, 1×1 k-points and 540 eV", "whole_molecule": {"held_by": "2 hydrogen bonds between its O and the face's H", "shortest_distances_Å": {"its O to the face's H": 1.89}, "bader_charge_of_the_bound_molecule_e": 0.0, "binding_energy_eV": {"r²SCAN+rVV10": -1.33, "rev-vdW-DF2": -1.16, "optB88-vdW": -1.48, "HSE06-D3(BJ)": -1.47, "ωB97M-V": -1.44, "spread": "0.32 eV (24%)"}, "vibrations": "calculated", "desorption": {"log10_prefactor_per_second_at_250_C": 18.6, "log10_rate_constant_per_second": {"r²SCAN+rVV10": [4.1, 6.8, 8.7], "rev-vdW-DF2": [6.0, 8.4, 10.0], "optB88-vdW": [2.2, 7.5], "HSE06-D3(BJ)": [2.4, 5.5, 7.6], "ωB97M-V": [2.7, 5.7, 7.8]}}}, "fastest_reaction_by_r²SCAN+rVV10_at_250_C": {"equation": "N–H* + Cu(dmap)₂ → N–Cu(dmap)* + Hdmap", "sort": "exchange of its dmap with the face's N–H", "lengths_at_its_top_Å": {"N–H, parting": 1.5, "H–O, forming": 1.09, "Cu–N, forming": 2.14}, "reaction_energy_with_the_by_product_in_the_gas_eV": {"r²SCAN+rVV10": 0.23, "rev-vdW-DF2": 0.26, "optB88-vdW": 0.16, "HSE06-D3(BJ)": -0.08, "ωB97M-V": 0.08, "spread": "0.34 eV (148%)"}, "desorption_barrier_of_the_by_product_eV": {"r²SCAN+rVV10": 1.06, "rev-vdW-DF2": 0.93, "optB88-vdW": 1.2, "HSE06-D3(BJ)": 0.96, "ωB97M-V": 1.1, "spread": "0.27 eV (25%)"}, "vibrations": "calculated", "log10_prefactor_per_second_at_250_C": 11.7}}}, "inhibitor_on_the_clean_surfaces": {"TiN(100)": {"cell": "1.16 nm², 104 atoms before the gas, 3×3 k-points and 510 eV", "whole_molecule": {"held_by": "1 bond between its S and the face's Ti", "shortest_distances_Å": {"its S to the face's Ti": 2.68}, "bader_charge_of_the_bound_molecule_e": -0.04, "binding_energy_eV": {"r²SCAN+rVV10": -1.06, "rev-vdW-DF2": -0.93, "optB88-vdW": -1.07, "spread": "0.14 eV (13%)"}, "vibrations": "calculated", "desorption": {"log10_prefactor_per_second_at_250_C": 17.6, "log10_rate_constant_per_second": {"r²SCAN+rVV10": [6.0, 8.3, 9.8], "rev-vdW-DF2": [7.6, 9.6, 10.8], "optB88-vdW": [5.9, 8.2, 9.7], "spread": [1.7, 1.4, 1.1]}}}, "fastest_reaction_by_r²SCAN+rVV10_at_250_C": {"equation": "BuSH → SBu* + H*, by S–H scission, with the H going to the face's N", "doubts": ["Some of these results are doubtful; see the notes after them."], "sort": "scission of its S–H bond at the face's N", "lengths_at_its_top_Å": {"S–H, parting": 1.55, "H–N, forming": 1.45}, "bader_charge_of_the_gas's_atoms_at_its_end_e": -0.27, "vibrations": "calculated and estimated", "log10_prefactor_per_second_at_250_C": 13.4, "notes_on_the_results": {"doubts": ["By r²SCAN+rVV10 at 250 °C its H could return within a second, so its rate holds only if that H is carried off."]}}, "other_reactions": [{"equation": "BuSH → SBu* + H*, by S–H scission, on the face's metal atoms"}, {"equation": "BuSH → SH* + C₄H₉*"}]}, "Si₃N₄": {"cell": "1.16 nm², 105 atoms before the gas, 1×1 k-points and 510 eV", "whole_molecule": {"held_by": "1 hydrogen bond between its H and the face's N and 1 hydrogen bond between its S and the face's H", "shortest_distances_Å": {"its H to the face's N": 2.03, "its S to the face's H": 2.5}, "bader_charge_of_the_bound_molecule_e": -0.04, "binding_energy_eV": {"r²SCAN+rVV10": -0.77, "rev-vdW-DF2": -0.71, "optB88-vdW": -0.87, "HSE06-D3(BJ)": -0.88, "ωB97M-V": -0.77, "spread": "0.17 eV (22%)"}, "vibrations": "calculated", "desorption": {"log10_prefactor_per_second_at_250_C": 17.4, "log10_rate_constant_per_second": {"r²SCAN+rVV10": [9.4, 10.9, 11.9], "rev-vdW-DF2": [10.1, 11.5, 12.4], "optB88-vdW": [8.2, 9.9, 11.1], "HSE06-D3(BJ)": [8.0, 9.8, 11.0], "ωB97M-V": [9.4, 10.9, 11.9], "spread": [2.1, 1.7, 1.4]}}}, "fastest_reaction_by_r²SCAN+rVV10_at_250_C": {"equation": "NH₂* + BuSH → SBu* + NH₃", "sort": "condensation of its S–H with the face's N–H group", "lengths_at_its_top_Å": {"S–H, parting": 2.42, "H–N, forming": 1.02, "Si–S, forming": 2.84}, "reaction_energy_with_the_by_product_in_the_gas_eV": {"r²SCAN+rVV10": -0.19, "rev-vdW-DF2": -0.22, "optB88-vdW": -0.29, "HSE06-D3(BJ)": -0.34, "ωB97M-V": -0.2, "spread": "0.15 eV (79%)"}, "the_same_with_the_product_settled_to_a_lower_form_which_the_rates_do_not_use_eV": {"r²SCAN+rVV10": -0.32, "rev-vdW-DF2": -0.33, "optB88-vdW": -0.42, "HSE06-D3(BJ)": -0.46, "ωB97M-V": -0.36, "spread": "0.14 eV (44%)"}, "desorption_barrier_of_the_by_product_eV": {"r²SCAN+rVV10": 0.54, "rev-vdW-DF2": 0.51, "optB88-vdW": 0.57, "HSE06-D3(BJ)": 0.56, "ωB97M-V": 0.55, "spread": "0.06 eV (11%)"}, "vibrations": "calculated", "log10_prefactor_per_second_at_250_C": 11.6}, "other_reactions": [{"equation": "BuSH → SBu* + H*, by S–H scission, opening one of the face's Si–N bonds", "notes_on_the_results": {"doubts": ["At 250 °C its product mostly falls back."]}}]}}, "inhibitor_layers": {"TiN(100)": {"form": "a layer of C₄H₉S from BuSH, held by S–Ti bonds (BuSH → C₄H₉S* + ½ H₂)", "doubts": ["Some of these results are doubtful; see the notes after them."], "molecules_in_the_cell": 10, "molecules_per_nm2": 5.6, "height_Å": 7.6, "bonds_to_the_face": {"S–Ti": {"for_each_molecule": 1.8, "mean_Å": 2.59}}, "share_of_the_face_hidden_from_above": 1.0, "widest_opening_from_above_Å": 0.1, "widest_opening_with_one_missing_Å": 0.3, "energy_of_adding_the_first_eV": {"r²SCAN+rVV10": -1.57, "rev-vdW-DF2": -1.33, "optB88-vdW": -1.49, "spread": "0.24 eV (15%)"}, "loss_by_heat": {"equation": "C₄H₉S* → C₄H₉* + S*", "doubts": ["Like thiolates on this face pass their alkyl to a neighbour's S, over far lower tops. No such path was calculated here, so the layer may go sooner than this.", "Some of these results are doubtful; see the notes after them."], "reaction_energy_eV": {"r²SCAN+rVV10": 2.25, "rev-vdW-DF2": 2.47, "optB88-vdW": 2.38, "spread": "0.22 eV (10%)"}, "vibrations": "calculated and estimated", "notes_on_the_results": {"doubts": ["By r²SCAN+rVV10 at 250 °C its product mostly falls back, so its rate of crossing is an upper limit on its decomposing by this path.", "A stretch of its way has no located saddle, and a higher one may lie there.", "In C₄H₉S* → C₄H₉* + S* nothing was followed to the gas. Its products lie where the path ended, which may be far above their lowest places. So the molecule may decompose nearly as fast as it crosses that top.", "The layer is crowded, in that its weakest molecule gains up to 0.6 eV less than a lone one in r²SCAN+rVV10. Any one molecule's loss can relieve that, so a fast loss may only thin the layer."]}}, "loss_by_H₂": {"equation": "C₄H₉S* + H₂ → BuSH + H* (one of its paths)", "doubts": ["Some of these results are doubtful; see the notes after them."], "vibrations": "calculated", "notes_on_the_results": {"doubts": ["A stretch of its way has no located saddle, and a higher one may lie there.", "This is of H₂'s binding. No bound state of the whole molecule was found.", "The layer is crowded, in that its weakest molecule gains up to 0.6 eV less than a lone one in r²SCAN+rVV10. Any one molecule's loss can relieve that, so a fast loss may only thin the layer."]}}, "notes_on_the_results": {"doubts": ["The program warned of the cell with 8 molecules (density in vacuum).", "The program warned of the cell with 10 molecules (density in vacuum).", "The program warned of the cell with 11 molecules (density in vacuum)."]}}, "Si₃N₄": {"height_Å": 4.0, "bonds_to_the_face": {"S–Si": {"for_each_molecule": 1.0, "mean_Å": 2.16}}, "share_of_the_face_hidden_from_above": 0.75, "widest_opening_with_one_missing_Å": 5.9, "face's_protons_left_in_the_cell": {"N–H": 9}, "energy_of_adding_the_first_eV": {"r²SCAN+rVV10": -0.42, "rev-vdW-DF2": -0.42, "optB88-vdW": -0.54, "HSE06-D3(BJ)": -0.61, "ωB97M-V": -0.45, "spread": "0.19 eV (45%)"}, "notes_on_the_results": {"doubts": ["By r²SCAN+rVV10 this form wouldn't be taken up in 100 s at 100 Pa and then stay for a second, between 100 and 300 °C, so the layer may not form."]}}}, "precursor_on_a_full_layer": {"TiN(100)": {"cell": "1.78 nm², with 300 atoms in the slab and its layer, 2×2 k-points and a cutoff of 540 eV", "not_searched": ["The clean face's reaction Cu(dmap)₂ → C₁₀H₂₃CuN₂O₂* + H*, by C–H scission, with the H going to the face's N wasn't searched here."], "whole_molecule": {"held_by": "no bond or hydrogen bond, going by distances", "shortest_distances_Å": {"its Cu to an inhibitor's H": 2.92}, "height_of_its_Cu_above_the_undisturbed_layer's_highest_heavy_atom_Å": 3.4, "bader_charge_of_the_bound_molecule_e": 0.01, "binding_energy_eV": {"r²SCAN+rVV10": -0.6, "rev-vdW-DF2": -0.51, "optB88-vdW": -0.83, "spread": "0.32 eV (53%)"}, "vibrations": "estimated", "desorption": {"log10_rate_constant_per_second": {"r²SCAN+rVV10": ["at once", "at once", "at once"], "rev-vdW-DF2": ["at once", "at once", "at once"], "optB88-vdW": [10.8, 12.4, "at once"]}}}, "notes_on_the_results": {"doubts": ["The search met a form of the layer that lies 0.61 eV below the one that it was given, and its energies count from that."]}}, "Si₃N₄": "It wasn't calculated, since this layer isn't shown to stay at any of these temperatures, by any of the methods."}, "precursor_on_a_layer_with_one_molecule_missing": {"TiN(100)": {"cell": "1.78 nm², with 286 atoms in the slab and its layer, 2×2 k-points and a cutoff of 540 eV", "not_searched": ["The clean face's reaction Cu(dmap)₂ → C₁₀H₂₃CuN₂O₂* + H*, by C–H scission, with the H going to the face's N wasn't searched here."], "whole_molecule": {"held_by": "no bond or hydrogen bond, going by distances", "shortest_distances_Å": {"its Cu to an inhibitor's H": 2.84}, "height_of_its_Cu_above_the_undisturbed_layer's_highest_heavy_atom_Å": 2.8, "bader_charge_of_the_bound_molecule_e": 0.01, "binding_energy_eV": {"r²SCAN+rVV10": -0.62, "rev-vdW-DF2": -0.55, "optB88-vdW": -0.87, "spread": "0.32 eV (52%)"}, "vibrations": "estimated", "desorption": {"log10_rate_constant_per_second": {"r²SCAN+rVV10": ["at once", "at once", "at once"], "rev-vdW-DF2": ["at once", "at once", "at once"], "optB88-vdW": [10.2, 12.0, "at once"]}}}, "notes_on_the_results": {"doubts": ["The search met a form of the layer that lies 0.19 eV below the one that it was given, and its energies count from that."]}}, "Si₃N₄": "It wasn't calculated, since this layer isn't shown to stay at any of these temperatures, by any of the methods."}, "comparison": {"about": "These are calculated steps on ideal slabs, and no forecast of whether or where a film grows, even where the methods agree. A rule that we built on such steps called 22 of 50 published cases of selective deposition rightly (44%), where always saying “no selectivity” gets 25. What follows comes from the same states as the rates above. The precursor's uptake is how often an empty site gains it for at least a second. Where the bound molecule stays that long, every collision is assumed to count, less any that a calculated saddle before that state turns back. Otherwise it's the collisions times the chance of its likeliest reaction that leaves its central atom there. It has a range where a product can fall back or carry that atom off, or where the whole molecule, if it ignored its neighbours, would fill most sites but leaves within a second, as the further step that uses that state up takes a second or no time. Where r²SCAN+rVV10 has a by-product leave within that second, its calculated exit is the further step, and gives no range. By our own criterion the inhibitor stays where a lone molecule takes the layer's form within 100 s at 100 Pa, and then can't return to the gas within a second. A form that loses an H to a metal, or an acidic one to a bare metallic nitride's N or a metal's adsorbed O (whose hop to the metal is assumed), stays instead unless it's over 0.2 eV uphill in free energy, with that H adsorbed or gone as H₂ at 0.1 Pa, and always where we lack the H's energy. The layer is then taken to be complete, unless heat removes one of its molecules, or takes one over the top of a scission on a metal (other than a β hydrogen's), within a second, which may only thin it, and the precursor then has no rate. Nor has it where a form that wouldn't last crosses such a top, or loses one of two fragments other than H, sooner than it returns to the gas. Otherwise, where no form stays the surface is taken to be clean, though a few molecules may still break there, and where only another form does, whose layer wasn't calculated, the precursor has no rate. A layer is full by our own cut-off on what a further molecule gains, and a missing molecule's site is as it was before the inhibitor came. Further bonds, cross-links and reactions of a molecule's leftover ligands are left out, and only a few sorts of loss were searched. A form that has given off a by-product is assumed not to return, though on a hydroxylated oxide it might, by taking a neighbouring OH's proton.", "the_inhibitor's_fate": {"TiN(100)": {"note": "These leave out a possible way of decomposing, which wasn't searched.", "r²SCAN+rVV10": ["stays", "stays", "stays"], "rev-vdW-DF2": ["stays", "stays", "stays"], "optB88-vdW": ["stays", "stays", "stays"]}, "Si₃N₄": {"r²SCAN+rVV10": ["reacts too slowly to stay", "reacts too slowly to stay", "reacts too slowly to stay"], "rev-vdW-DF2": ["reacts too slowly to stay", "reacts too slowly to stay", "reacts too slowly to stay"], "optB88-vdW": ["reacts too slowly to stay", "reacts too slowly to stay", "reacts too slowly to stay"], "HSE06-D3(BJ)": ["reacts too slowly to stay", "reacts too slowly to stay", "reacts too slowly to stay"], "ωB97M-V": ["reacts too slowly to stay", "reacts too slowly to stay", "reacts too slowly to stay"]}}, "log10_of_the_precursor's_uptake_on_TiN(100)_over_that_on_Si₃N₄": {"without the inhibitor": {"r²SCAN+rVV10": ["0.0 to 2.6", 2.2, 2.6], "rev-vdW-DF2": [3.2, 3.5, 4.0], "optB88-vdW": ["0.0 to 1.9", 1.5, 1.5], "spread": [3.2, 2.0, 2.5]}}, "at_250_C": {"the inhibitor": "By r²SCAN+rVV10, on TiN(100) the inhibitor stays, and on Si₃N₄ it reacts too slowly to stay. On TiN(100) the layer's form lasts only if the H that it loses is carried off. On TiN(100) the layer may decompose far sooner than calculated, by a scission that wasn't searched. On Si₃N₄ the inhibitor would react in about 10^4.7 s, so a longer dose or a slightly lower barrier would leave some of it.", "without the inhibitor": "By r²SCAN+rVV10, on TiN(100) the precursor binds by 4.4 eV and stays, and is assumed to be taken up at every collision, which is an upper limit, as any barrier on its way in is left out. On TiN(100) its bound state already has a bond far longer than in the gas, and so is partly reacted. On Si₃N₄ the precursor is taken up by reacting (N–H* + Cu(dmap)₂ → N–Cu(dmap)* + Hdmap), at about 10^2 s⁻¹. Its calculated uptake is at least tenfold faster on TiN(100) by all 3 methods. It's over 1 s⁻¹ on both by all 3 methods."}}, "run_times": {"about": "Measured hours of all the calculations that this pair draws on, most of which other records share. A card is a GPU.", "programs": ["dft", "dft", "PET-MAD-S 1.6.0", "dft-python", "simple-dftd3 1.7"], "r²SCAN+rVV10": {"core_hours": 3764.82}, "rev-vdW-DF2": {"core_hours": 212.16}, "optB88-vdW": {"core_hours": 276.89}, "HSE06-D3(BJ)": {"core_hours": 29.02, "card_hours": 0.07}, "ωB97M-V": {"core_hours": 122.83, "card_hours": 0.14}, "searches, and other runs": {"core_hours": 1414.06, "card_hours": 0.24}}}